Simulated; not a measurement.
{"formula": "La3AlSn2", "space_group": "Pnma", "property": "Bader charges", "method": {"name": "r²SCAN, with Bader's analysis of the density", "program": "our DFT code", "known_error": "In our tests on over 100 crystals, our DFT code's and VASP's mean charges of an element differed by 0.01 e in the median, and by about 0.3 e at most, in perchlorates, where our DFT code's match a calculation with all the electrons."}, "notes": ["Sites are numbered by element in the order of the structure's list, and are given only where an element's atoms differ by 0.05 e or more.", "A Bader charge is not an oxidation state: in a salt it's usually smaller, and in an alloy it also counts how the atoms share the space.", "Our own script averages the atoms' charges, and gives any maximum of the density on a bond between two like atoms of a non-metal or metalloid to those atoms.", "Electrons between the atoms, as in an electride, count as an atom's unless the density has a maximum there.", "The values leave out spin–orbit coupling.", "The remaining notes are on the crystal's structure and ground state.", "r²SCAN can give a metal moments that are too large, or that the real one lacks, and can choose the wrong order."], "values": {"mean_charges_e": {"La": 1.25, "Al": -0.03, "Sn": -1.86}, "charges_of_unlike_sites_e": {"La1": 1.28, "La2": 1.22, "La3": 1.24, "Sn1": -1.88, "Sn2": -1.83}, "mean_basin_volumes_Å3": {"La": 27.8, "Al": 22.0, "Sn": 41.3}}, "structure": {"cell": {"a": 12.95, "b": 4.567, "c": 12.714}, "sites": [["La", "4c", 0.0553, 0.25, 0.1177], ["La", "4c", 0.206, 0.25, 0.7944], ["La", "4c", 0.3805, 0.25, 0.06], ["Al", "4c", 0.1345, 0.25, 0.3654], ["Sn", "4c", 0.3052, 0.25, 0.4958], ["Sn", "4c", 0.4753, 0.25, 0.8129]], "relaxed_in": "r²SCAN", "starting_structure": "a calculated one from the Alexandria database"}, "ground_state": {"method": "r²SCAN", "program": "our DFT code", "energy_above_hull_meV_per_atom": 58, "magnetic_order": "antiferromagnetic"}, "run_times": {"this_property": ["Our DFT code, r²SCAN single point with Bader charges (24 atoms, 126 k-points, spin-polarised): 12 min on 16 vCPUs (Intel Xeon)."]}}